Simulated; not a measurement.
{"formula": "C15H13ClN2O", "space_group": "P2_1", "property": "relaxed structure and formation energy", "method": {"name": "r²SCAN+rVV10", "program": "dft", "known_error": "On molecular and organic crystals with hydrogen in our tests, none with a Hubbard U, it put 14 formation energies 0.1 eV per atom below their measured enthalpies, and made volumes 5% too small, on average. Its competing phases and elements may have used any of our builds. Put on one zero, their energies agreed within 0.13 meV per atom in nine of ten, but about one magnetic run in fifty ended in another state."}, "notes": ["The hull is built from a list of measured and predicted phases of these elements, in the same method. Most of those were relaxed by a learned potential and then loosely by DFT, which in a few left the potential's cell as it was.", "The formation energy leaves out zero-point energy, which matters with so much hydrogen, and in our tests those of compounds rich in N–H bonds lay 0.06 to 0.19 eV per atom below their measured enthalpies.", "The cohesive energy is relative to free atoms, and not to free molecules.", "An organic compound can lie far above the hull and still keep, since its bonds change only over high barriers.", "The groups are judged by their atoms' distances, and leave out bonds to metals.", "A label such as C1 counts that element's sites, in the structure's order.", "The formation energy is relative to graphite, H₂ molecules, O₂ molecules, N₂ molecules and Cl₂ molecules.", "Our list of phases has no other structure of this formula, so none was compared.", "In a crystal of molecules, the gap in r²SCAN+rVV10 was typically 35 to 45% narrower than by G₀W₀ in our tests."], "values": {"formation_energy_eV_per_atom": -0.092, "energy_above_hull_meV_per_atom": 229, "cohesive_energy_eV_per_atom": 5.08, "band_gap_eV": 3.37, "gap_is_direct": false, "least_direct_gap_eV": 3.45, "density_g_per_cm3": 1.42, "volume_Å3_per_atom": 9.98, "magnetic_order": "none", "covalent_groups_of_non_metals_per_formula_unit": {"C15H13ClN2O": 1}, "dimensions_of_bonding": 0, "is_polar": true, "nearest_neighbours_Å": {"H–N": 1.02, "C–H": 1.08, "C–O": 1.24, "C–N": 1.28, "C–C": 1.38, "C–Cl": 1.73}, "neighbours": {"C1, C2, C5, C7, C8, C11, C12, C14 and C15": "1 H at 1.08 to 1.09 Å and 2 C at 1.38 to 1.40 Å (C–C–C 119 to 121°)", "C3": "2 C at 1.39 Å (122° apart) and 1 Cl at 1.73 Å", "C4": "1 O at 1.24 Å, 1 N at 1.33 Å (O–C–N 123°) and 1 C at 1.53 Å", "C6 and C13": "3 C at 1.39 to 1.52 Å", "C9": "1 H at 1.10 Å, 1 N at 1.45 Å and 2 C at 1.52 and 1.53 Å", "C10": "1 H at 1.09 Å, 1 N at 1.28 Å and 1 C at 1.46 Å (N–C–C 122°)", "H1, H3, H5, H6, H7, H8, H9, H10, H11, H12 and H13": "1 C at 1.08 to 1.10 Å", "H2": "1 N at 1.02 Å, facing 1 O at 2.01 Å (N–H···O 157°)", "H4": "1 N at 1.02 Å, facing 1 N at 2.04 Å (N–H···N 163°)", "O": "1 C at 1.24 Å", "N1": "2 H at 1.02 Å (122° apart) and 1 C at 1.33 Å", "N2": "2 C at 1.28 and 1.45 Å (117° apart)", "Cl": "1 C at 1.73 Å"}, "lowest_mixture_of_other_formulas": [{"formula": "C", "share_of_atoms": 0.438}, {"formula": "NH3·H2O", "space_group": "Pbca", "share_of_atoms": 0.219, "formation_energy_eV_per_atom": -0.675}, {"formula": "NH4Cl", "space_group": "P-43m", "share_of_atoms": 0.188, "formation_energy_eV_per_atom": -0.706, "structure_is_from": "the Materials Project"}, {"formula": "CH4", "space_group": "I-43m", "share_of_atoms": 0.156, "formation_energy_eV_per_atom": -0.258, "structure_is_from": "the Materials Project"}], "energy_above_that_mixture_meV_per_atom": 229}, "structure": {"cell": {"a": 6.511, "b": 7.818, "c": 12.74, "beta": 100.1}, "sites": [["C", "2a", 0.0347, 0.0079, 0.1542], ["C", "2a", 0.097, 0.9097, 0.2446], ["C", "2a", 0.1742, 0.0351, 0.0848], ["C", "2a", 0.179, 0.5, 0.5407], ["C", "2a", 0.2804, 0.7792, 0.6973], ["C", "2a", 0.2976, 0.8393, 0.2657], ["C", "2a", 0.3006, 0.3654, 0.2468], ["C", "2a", 0.3493, 0.8734, 0.7894], ["C", "2a", 0.3508, 0.6289, 0.5295], ["C", "2a", 0.3662, 0.7372, 0.3613], ["C", "2a", 0.3729, 0.9643, 0.1031], ["C", "2a", 0.3694, 0.2709, 0.3386], ["C", "2a", 0.4207, 0.7268, 0.6326], ["C", "2a", 0.4334, 0.8653, 0.1935], ["C", "2a", 0.4412, 0.4168, 0.1825], ["H", "2a", -0.0104, 0.8848, 0.2989], ["H", "2a", 0.0547, 0.1545, 0.5394], ["H", "2a", 0.1203, 0.5631, 0.8629], ["H", "2a", 0.1288, 0.9551, 0.4896], ["H", "2a", 0.1167, 0.7455, 0.6759], ["H", "2a", 0.1372, 0.3994, 0.2251], ["H", "2a", 0.2393, 0.9133, 0.8395], ["H", "2a", 0.2599, 0.2298, 0.3887], ["H", "2a", 0.3863, 0.4913, 0.1113], ["H", "2a", 0.4116, 0.31, 0.7901], ["H", "2a", 0.4781, 0.9871, 0.0475], ["H", "2a", 0.4828, 0.5514, 0.5134], ["H", "2a", 0.497, 0.6504, 0.359], ["O", "2a", 0.2262, 0.363, 0.5874], ["N", "2a", 0.017, 0.0422, 0.5002], ["N", "2a", 0.2782, 0.747, 0.4431], ["Cl", "2a", 0.0966, 0.1611, 0.9729]], "relaxed_in": "r²SCAN+rVV10", "before_relaxation": {"source": "a measured one from the Crystallography Open Database", "space_group": "P2_1", "cell": {"a": 6.734, "b": 8.036, "c": 12.919, "beta": 100.31}, "sites": [["C", "2a", 0.0363, 0, 0.1547], ["C", "2a", 0.0972, 0.9076, 0.2448], ["C", "2a", 0.1707, 0.026, 0.0871], ["C", "2a", 0.1785, 0.5057, 0.5384], ["C", "2a", 0.2754, 0.7806, 0.6919], ["C", "2a", 0.2913, 0.8414, 0.2675], ["C", "2a", 0.3228, 0.3587, 0.2486], ["C", "2a", 0.3422, 0.8712, 0.7825], ["C", "2a", 0.3431, 0.6325, 0.5277], ["C", "2a", 0.3588, 0.7421, 0.3627], ["C", "2a", 0.3611, 0.9613, 0.1068], ["C", "2a", 0.3873, 0.2686, 0.3396], ["C", "2a", 0.4101, 0.7284, 0.6293], ["C", "2a", 0.4224, 0.8678, 0.197], ["C", "2a", 0.4581, 0.4099, 0.1883], ["H", "2a", 0.0079, 0.8893, 0.2909], ["H", "2a", 0.038, 0.1407, 0.5323], ["H", "2a", 0.0934, 0.5441, 0.8604], ["H", "2a", 0.106, 0.9727, 0.4895], ["H", "2a", 0.1391, 0.7548, 0.6729], ["H", "2a", 0.1868, 0.3845, 0.2285], ["H", "2a", 0.2504, 0.906, 0.8239], ["H", "2a", 0.2942, 0.2345, 0.3804], ["H", "2a", 0.4144, 0.4711, 0.1274], ["H", "2a", 0.4485, 0.3225, 0.7894], ["H", "2a", 0.449, 0.9797, 0.0601], ["H", "2a", 0.4599, 0.5724, 0.5109], ["H", "2a", 0.47, 0.6726, 0.3653], ["O", "2a", 0.2246, 0.3719, 0.5818], ["N", "2a", 0.0117, 0.0478, 0.5], ["N", "2a", 0.2708, 0.7478, 0.4416], ["Cl", "2a", 0.0932, 0.144, 0.9743]]}}, "measured": ["Measured at an unlisted temperature: a = 6.734 Å, b = 8.036 Å, c = 12.919 Å and β = 100.31° (George et al., Crystal Growth & Design, 2015; COD 4513395). The relaxed volume is 7.2% smaller. In the measured cell, the relaxed fractional coordinates put every atom but H within 0.16 Å of its measured place, and every H within 0.35 Å. A measured place of H is often rough, above all where it was found with X-rays, which hardly see H and put it too near the atom that it is bonded to."], "notes_on_the_results": {"notes": ["DFT reaches this structure both by itself and after a learned potential has taken the relaxation's first steps. No distortion of lower symmetry was looked for, except any that an order of spins or orbitals brings, so the crystal may be unstable against one.", "Its volume ends 7% smaller than in the measured structure from which it began. The calculation leaves out thermal and zero-point expansion.", "The strongest bonds, judged by their lengths, form separate C₁₅H₁₃ON₂Cl groups, and the shortest contact between those is H–O at 2.01 Å. Between atoms other than H it is C–O at 2.80 Å.", "No moments survive from a start with parallel spins.", "The band gap is indirect, from a point near k = (0.49, 0.29, 0.01) to the zone-boundary point k = (0.5, 0, −0.5). The least direct gap lies at a point near k = (0.43, 0.06, −0.28). Here k is in the reciprocal axes of the conventional cell."]}, "run_times": {"relaxation_and_ground_state": ["The learned potential PET-MAD, first guess at the structure, which DFT may not use (64 atoms): 40 s on 4 vCPUs (Intel Xeon).", "r²SCAN+rVV10 single point, 2 runs (64 atoms, spin-polarised): 21 s (18 k-points) and 21 s (16 k-points) on 16 vCPUs (AMD EPYC).", "r²SCAN+rVV10 relaxation, 5 runs (64 atoms): from 13 s (16 k-points, 2 steps) to 42 s (18 k-points, 14 steps) on 16 vCPUs (AMD EPYC), summing to 2.3 min.", "r²SCAN+rVV10 single point with band energies, 3 runs (64 atoms, 16 k-points): from 26 s (bands at 26 k-points) to 33 s (bands at 70 k-points) on 16 vCPUs (AMD EPYC), summing to 90 s.", "Together these used 75 vCPU-minutes."]}}